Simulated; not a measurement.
{"guest": "Zr", "face": "Ru(10-10)", "about": "Zr in place of Ru, from the face inwards. That bears on whether it gathers at the face of a growing film of Ru, or is buried in it.", "method": "Plane-wave PAW DFT in VASP 6.6.1, with its usual datasets at 450 eV. rev-vdW-DF2 made the structures, from the proposals of the learned potential PET-MAD. RPBE, BEEF-vdW and r²SCAN+rVV10 are single points on those, with all lengths scaled to each one's own lattice. The face is an ideal one, in a small cell with no other defect, and energies are electronic unless they say otherwise. The slab is Ru60, 10.0 Å thick with its lowest 18 atoms held, in a cell of 0.69 nm² by 23.7 Å. Its k-mesh is 3×3 for structures and 4×4 shifted for energies, which are extrapolated from a Gaussian smearing of 0.2 eV, and have a dipole correction. The slab's runs have no spin, and each state was tested for a magnet from one start in rev-vdW-DF2. Against rev-vdW-DF2's, lengths are +0.9% in RPBE, +0.8% in BEEF-vdW, -0.3% in r²SCAN+rVV10. The guest is counted from solid Zr, and the atom that it replaces from solid Ru.", "search": "One Ru atom was replaced in each of 4 of its planes. At each site, PET-MAD relaxed 32 starts up to 1.5 Å off the site, and DFT the lowest one or two that stayed within 2.4 Å of it and left the other atoms on theirs. Any structure in which whole planes of the film had slid was set aside, even if lower, since these values are for the unfaulted film. The guest may be lower between the atoms, on top of the face, or where a neighbour has filled the site, none of which is sought here, and nor is any barrier.", "known_errors": ["Our check against measurements, mostly quoted ones, had only lone atoms in pure metals, with no halogen and only two on a lattice site. It added the interstitials' zero-point energies. For the deepest H's energy against the enthalpy of solution in the bulk, in 14 cases (H), rev-vdW-DF2 was off by a mean 0.11 eV (24% of their mean size), and by 21% in the changes between them, which met our mark. The first figure is 42% in RPBE, 52% in BEEF-vdW and 23% in r²SCAN+rVV10. For the face's state against the deepest, beside the enthalpy of segregation, in 15 cases (C, S, Si and H), rev-vdW-DF2 was off by a mean 0.29 eV (23% of their mean size), and by 56% in the changes between them, which missed our mark. The first figure is 25% in RPBE, 25% in BEEF-vdW and 30% in r²SCAN+rVV10. Those on a lattice site were off by 0.70 eV (50%) and 0.75 eV (79%), against measurements that we had marked beforehand as weak.", "In random samples, the differences between a case's states and tops moved by a mean 0.01 eV (1% of their mean size) and at most 0.10 eV, in 174 cases, with two more k-points each way in rev-vdW-DF2. Lone atoms' formation energies then moved by a mean 0.01 eV (1% of their mean size) and at most 0.14 eV, in 171 cases. The Bader charges' grid wasn't tested.", "Our DFT code, a second code with its own datasets, differed on the energies between states and tops by a mean 0.02 eV (1% of their mean size) and at most 0.14 eV, in 122 cases, and in r²SCAN+rVV10 by a mean 0.02 eV (1% of their mean size) and at most 0.15 eV, in 122 cases. It didn't repeat the formation energies.", "On lattice sites, a larger slab moved those differences in rev-vdW-DF2 by a mean 0.11 eV (13% of their mean size) and at most 0.53 eV, in 18 cases, and the formation energies by a mean 0.09 eV (5% of their mean size) and at most 0.59 eV, in 20 cases.", "Between the atoms, a larger slab moved those differences in rev-vdW-DF2 by a mean 0.08 eV (4% of their mean size) and at most 0.37 eV, in 9 cases, and the formation energies by a mean 0.05 eV (4% of their mean size) and at most 0.20 eV, in 9 cases.", "With three times the starts, on the same potential, 1 of 119 states and 1 of 15 tops were new or over 0.05 eV lower."], "sites": [{"site_under_the_outermost_atoms_Å": 0.0, "the_guest_lies": "in the site", "formation_energy_eV": {"rev-vdW-DF2": -1.87, "RPBE": -1.67, "BEEF-vdW": -1.7, "r²SCAN+rVV10": -1.99, "range": "0.32 eV, 18% of their mean size", "signs": "agree"}, "energy_over_that_at_4.6_Å_eV": {"rev-vdW-DF2": -1.45, "RPBE": -1.28, "BEEF-vdW": -1.21, "r²SCAN+rVV10": -1.56, "range": "0.35 eV, 25% of their mean size", "signs": "agree"}, "in_rev-vdW-DF2": {"move_off_the_site_Å": 0.36, "height_over_the_clean_face's_outermost_atoms_Å": 0.36, "nearest_neighbours_Å": {"Ru": [2.74, 2.74, 2.75, 2.75, 2.82, 2.82, 2.93, 2.93]}, "bader_charge_e": 1.31, "largest_move_of_a_film_atom_Å": 0.09, "it_and_its_neighbours_Å": "Zr 0.00 0.00 0.36; Ru -1.35 -2.14 -0.69; Ru 1.35 -2.14 -0.69; Ru 1.35 2.15 -0.69; Ru -1.35 2.15 -0.69; Ru -2.80 0.00 0.00; Ru 2.80 0.00 0.00; Ru 1.33 0.00 -2.24; Ru -1.34 0.00 -2.24"}}, {"site_under_the_outermost_atoms_Å": 0.7, "the_guest_lies": "in the site", "formation_energy_eV": {"rev-vdW-DF2": -1.42, "RPBE": -1.29, "BEEF-vdW": -1.36, "r²SCAN+rVV10": -1.49, "range": "0.20 eV, 14% of their mean size", "signs": "agree"}, "energy_over_that_at_4.6_Å_eV": {"rev-vdW-DF2": -1.0, "RPBE": -0.9, "BEEF-vdW": -0.87, "r²SCAN+rVV10": -1.06, "range": "0.19 eV, 20% of their mean size", "signs": "agree"}, "in_rev-vdW-DF2": {"move_off_the_site_Å": 0.25, "height_over_the_clean_face's_outermost_atoms_Å": -0.44, "nearest_neighbours_Å": {"Ru": [2.71, 2.71, 2.71, 2.71, 2.75, 2.75, 2.78, 2.78, 2.92, 2.92]}, "bader_charge_e": 1.37, "largest_move_of_a_film_atom_Å": 0.15, "it_and_its_neighbours_Å": "Zr 0.00 0.00 -0.44; Ru 1.42 -2.25 0.05; Ru 1.42 2.25 0.05; Ru -1.42 -2.25 0.05; Ru -1.42 2.25 0.05; Ru 2.74 0.00 -0.66; Ru -2.74 0.00 -0.66; Ru 0.00 2.13 -2.22; Ru 0.00 -2.14 -2.22; Ru 1.36 0.00 -3.01; Ru -1.37 0.00 -3.01"}}, {"site_under_the_outermost_atoms_Å": 3.0, "the_guest_lies": "in the site", "formation_energy_eV": {"rev-vdW-DF2": -0.66, "RPBE": -0.63, "BEEF-vdW": -0.73, "r²SCAN+rVV10": -0.72, "range": "0.10 eV, 15% of their mean size", "signs": "agree"}, "energy_over_that_at_4.6_Å_eV": {"rev-vdW-DF2": -0.24, "RPBE": -0.24, "BEEF-vdW": -0.25, "r²SCAN+rVV10": -0.28, "range": "0.04 eV, 16% of their mean size", "signs": "agree"}, "in_rev-vdW-DF2": {"move_off_the_site_Å": 0.04, "height_over_the_clean_face's_outermost_atoms_Å": -2.97, "nearest_neighbours_Å": {"Ru": [2.7, 2.7, 2.7, 2.7, 2.74, 2.74, 2.74, 2.74, 2.75, 2.75, 2.79, 2.79]}, "bader_charge_e": 1.42, "largest_move_of_a_film_atom_Å": 0.1, "it_and_its_neighbours_Å": "Zr 0.00 0.00 -2.97; Ru -1.38 2.18 -2.19; Ru 1.38 2.18 -2.19; Ru -1.38 -2.19 -2.19; Ru 1.38 -2.19 -2.19; Ru 0.00 2.18 -4.61; Ru 0.00 -2.18 -4.61; Ru 1.37 0.00 -0.59; Ru -1.37 0.00 -0.59; Ru -2.75 0.00 -2.98; Ru 2.75 0.00 -2.98; Ru -1.38 0.00 -5.39; Ru 1.38 0.00 -5.39"}}, {"site_under_the_outermost_atoms_Å": 4.6, "the_guest_lies": "in the site", "formation_energy_eV": {"rev-vdW-DF2": -0.42, "RPBE": -0.39, "BEEF-vdW": -0.48, "r²SCAN+rVV10": -0.43, "range": "0.09 eV, 21% of their mean size", "signs": "agree"}, "in_rev-vdW-DF2": {"move_off_the_site_Å": 0.04, "height_over_the_clean_face's_outermost_atoms_Å": -4.56, "nearest_neighbours_Å": {"Ru": [2.71, 2.71, 2.71, 2.71, 2.73, 2.73, 2.75, 2.75, 2.78, 2.78, 2.79, 2.79]}, "bader_charge_e": 1.41, "largest_move_of_a_film_atom_Å": 0.1, "it_and_its_neighbours_Å": "Zr 0.00 0.00 -4.56; Ru -1.38 2.19 -5.37; Ru 1.38 2.19 -5.37; Ru 1.38 -2.19 -5.37; Ru -1.38 -2.19 -5.37; Ru 0.00 2.18 -2.92; Ru 0.00 -2.18 -2.92; Ru -2.75 0.00 -4.57; Ru 2.75 0.00 -4.57; Ru 1.37 0.00 -2.14; Ru -1.37 0.00 -2.14; Ru -1.36 0.00 -6.99; Ru 1.36 0.00 -6.99"}}], "run_times": ["rev-vdW-DF2 single points on a crystal at several volumes in VASP, 2 runs (2 atoms): 289 to 370 s each on 16 vCPUs (AMD EPYC, Intel Xeon).", "RPBE single points on a crystal at several volumes in VASP, 2 runs (2 atoms): 45 to 52 s each on 16 vCPUs (AMD EPYC, Intel Xeon).", "BEEF-vdW single points on a crystal at several volumes in VASP, 2 runs (2 atoms): 356 to 384 s each on 16 vCPUs (AMD EPYC, Intel Xeon).", "r²SCAN+rVV10 single points on a crystal at several volumes in VASP, 2 runs (2 atoms): 132 to 272 s each on 16 vCPUs (AMD EPYC).", "a search with the learned potential PET-MAD, 5 runs (60 atoms): 47 to 70 s each on 16 vCPUs (AMD EPYC).", "rev-vdW-DF2 relaxation of a slab in VASP, with the learned potential PET-MAD choosing the steps, 6 runs (60 atoms): 1,025 to 1,773 s each on 16 vCPUs (AMD EPYC).", "rev-vdW-DF2 single point on a slab in VASP, with Bader's charges by critic2, 5 runs (60 atoms): 784 to 1,452 s each on 16 vCPUs (AMD EPYC, Intel Xeon).", "RPBE, BEEF-vdW and r²SCAN+rVV10 single points on a slab in VASP, 5 runs (60 atoms): 2,669 to 6,483 s each on 16 vCPUs (AMD EPYC).", "rev-vdW-DF2 test for spin in VASP, 5 runs (60 atoms): 1,815 to 4,221 s each on 16 vCPUs (AMD EPYC, Intel Xeon)."]}